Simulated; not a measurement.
{"formula": "Na4PbO4", "space_group": "P-1", "property": "band gap under pressure", "method": {"name": "r²SCAN, from cells of slightly less and more volume with the shape and atoms relaxed, at 0 K", "program": "dft", "known_error": "In our tests of r²SCAN on nine mostly stiff crystals without moments, the gap's dE/d ln V was on average 1.0 eV from the measured one and its dE/dP 7 meV per GPa, though a soft crystal's error per GPa can be many times that."}, "notes": ["The slopes leave out spin–orbit coupling, which can change them.", "The remaining notes are on the crystal's structure and ground state.", "The gap in r²SCAN is typically 20 to 30% too narrow, by our tests."], "caution": "Some of these results are doubtful; see the notes after them.", "structure": {"cell": {"a": 5.931, "b": 5.936, "c": 8.965, "alpha": 70.93, "beta": 82.49, "gamma": 68.76}, "sites": [["Na", "2i", 0.2214, 0.1121, 0.2054], ["Na", "2i", 0.2357, 0.9808, 0.5677], ["Na", "2i", 0.2461, 0.564, 0.4086], ["Na", "2i", 0.2518, 0.7481, 0.9949], ["Pb", "2i", 0.225, 0.3389, 0.7709], ["O", "2i", 0.0107, 0.1155, 0.8041], ["O", "2i", 0.0147, 0.685, 0.6225], ["O", "2i", 0.3419, 0.348, 0.9734], ["O", "2i", 0.4915, 0.1996, 0.6146]], "relaxed_in": "r²SCAN", "starting_structure": "a calculated one from the Materials Project"}, "values": {"gap_slope_with_pressure_meV_per_GPa": 9.6, "gap_slope_with_log_volume_eV": -0.47, "least_direct_gap_slope_with_log_volume_eV": -0.47, "hydrostatic_bulk_modulus_GPa": 49.6}, "ground_state": {"method": "r²SCAN", "program": "dft", "energy_above_hull_meV_per_atom": 22, "band_gap_eV": 1.81, "band_gap_with_spin_orbit_eV": 1.82, "magnetic_order": "none"}, "notes_on_the_results": {"notes": ["With 2% less and more volume (steps of 0.02 in ln V), and the shape and atoms relaxed, the pressure changes by +1.04 and −0.95 GPa, which is a bulk modulus of 49.6 GPa. Each 1% of volume changes a by 0.33%, b by 0.34% and c by 0.34%, and the angles too.", "The r²SCAN gap changes by +9 meV when squeezed and by −10 meV when stretched, so dE/d ln V is −0.47 eV and dE/dP is 9.6 meV per GPa.", "The gap stays direct, so the least direct gap has nearly the same slope.", "A slope of under 1 eV in the volume is within the method's error, so even its sign is unsure.", "The remaining notes are on the crystal's structure and ground state.", "Learned potentials relaxed some other structures of this formula and put them higher, and DFT didn't calculate them, so one may still be lower."]}, "run_times": {"this_property": ["r²SCAN relaxation in a fixed cell, 9 runs (18 atoms, 168 k-points): from 21 s (2 steps) to 38 s (4 steps) on 16 vCPUs (AMD EPYC), summing to 4.2 min.", "r²SCAN single point with band energies, 3 runs (18 atoms, 32 k-points, bands at 94 k-points): 9 to 14 s each on 16 vCPUs (AMD EPYC), summing to 35 s.", "Together these used 77 vCPU-minutes."]}}